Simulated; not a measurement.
{"formula": "Na2AgAsS4", "space_group": "I-4", "property": "relaxed structure and formation energy", "method": {"name": "r²SCAN+rVV10", "program": "dft"}, "notes": ["The hull is built from a list of measured and predicted phases of these elements, in the same method. Most of those were relaxed by a learned potential and then loosely by DFT, which in a few left the potential's cell as it was.", "In our tests the cohesive energies of 22 transition metals missed by 0.4 eV per atom on average, and a compound carries its elements' errors in proportion.", "A label such as Na1 counts that element's sites, in the structure's order.", "The formation energy is relative to bcc Na, fcc Ag, grey As and orthorhombic S₈.", "Our list of phases has no other structure of this formula, so none was compared.", "r²SCAN+rVV10 puts Cu's and Ag's filled d levels too high, so such a compound's gap is typically 0.6 to 1.1 eV too narrow, and can close."], "caution": "Some of these results are doubtful; see the notes after them.", "values": {"formation_energy_eV_per_atom": -0.641, "energy_above_hull_meV_per_atom": 30, "cohesive_energy_eV_per_atom": 3.24, "band_gap_eV": 1.4, "gap_is_direct": true, "least_direct_gap_eV": 1.4, "density_g_per_cm3": 3.28, "volume_Å3_per_atom": 22.62, "magnetic_order": "none", "dimensions_of_bonding": 3, "is_polar": false, "nearest_neighbours_Å": {"As–S": 2.18, "Ag–S": 2.56, "Na–S": 2.76}, "neighbours": {"Na1": "4 S at 2.76 Å [NaS₄, with angles of 93 and 156°]", "Na2": "8 S (4 at 2.99 and 4 at 3.43 Å) [NaS₈ triangular dodecahedron]", "Ag": "4 S at 2.56 Å [AgS₄, with angles of 93 and 154°]", "As": "4 S at 2.18 Å [AsS₄ tetrahedron]", "S": "1 As at 2.18 Å, 1 Ag at 2.56 Å and 3 Na (1 at 2.76, 1 at 2.99 and 1 at 3.43 Å)"}, "shortest_distances_of_other_pairs_Å": {"Na–Ag": 3.63, "Na–As": 3.63, "Na–Na": 3.97}, "lowest_mixture_of_other_formulas": [{"formula": "Na3AsS4", "space_group": "P-42_1c", "share_of_atoms": 0.556, "formation_energy_eV_per_atom": -0.931, "structure_is_by_analogy": true}, {"formula": "Ag7AsS6", "space_group": "P2_13", "share_of_atoms": 0.194, "formation_energy_eV_per_atom": -0.14, "structure_is_from": "the Materials Project"}, {"formula": "NaAsS2", "space_group": "P2_1/c", "share_of_atoms": 0.167, "formation_energy_eV_per_atom": -0.718, "structure_is_from": "the Materials Project"}, {"formula": "AgS2", "space_group": "Pa-3", "share_of_atoms": 0.083, "formation_energy_eV_per_atom": -0.093, "structure_is_by_analogy": true}], "energy_above_that_mixture_meV_per_atom": 30}, "structure": {"cell": {"a": 7.064, "c": 7.253}, "sites": [["Na", "2a", 0, 0, 0], ["Na", "2c", 0, 0.5, 0.25], ["Ag", "2b", 0, 0, 0.5], ["As", "2d", 0, 0.5, 0.75], ["S", "8g", 0.1687, 0.31, 0.5797]], "relaxed_in": "r²SCAN+rVV10", "before_relaxation": {"source": "a calculated one from the Alexandria database", "space_group": "I-4", "cell": {"a": 6.306, "c": 10.361}, "sites": [["Na", "2a", 0, 0, 0], ["Na", "2c", 0, 0.5, 0.25], ["Ag", "2b", 0, 0, 0.5], ["As", "2d", 0, 0.5, 0.75], ["S", "8g", 0.1924, 0.283, 0.6308]]}}, "notes_on_the_results": {"notes": ["DFT reaches this structure both by itself and after a learned potential has taken the relaxation's first steps. No distortion of lower symmetry was looked for, except any that an order of spins or orbitals brings, so the crystal may be unstable against one.", "The crystal's relaxation moved far from the starting structure.", "Through its 4 S, Na1 shares edges with 4 Na, and corners with 4 Ag and 4 As. Through its 8 S, Na2 shares edges with 4 Na, 4 Ag and 2 As, and corners with 8 Na and 4 As. Through its 4 S, Ag shares edges with 4 Na, and corners with 4 Na and 4 As. Through its 4 S, As shares edges with 2 Na, and corners with 8 Na and 4 Ag.", "No moments survive from a start with parallel spins.", "The band gap is direct, at the zone-boundary point k = (0, 0, 1). Here k is in the reciprocal axes of the conventional cell."], "on_the_method": {"known_error": "On compounds with a large volume per atom in our tests, it missed measured formation enthalpies by 0.06 eV per atom and volumes by 1.7% on average. Its competing phases and elements may have used any of our builds. Put on one zero, their energies agreed within 0.13 meV per atom in nine of ten, but about one magnetic run in fifty ended in another state."}}, "run_times": {"relaxation_and_ground_state": ["The learned potential PET-MAD, first guess at the structure, which DFT may not use (8 atoms): 13 s on 4 vCPUs (AMD EPYC).", "r²SCAN+rVV10 single point, 3 runs (8 atoms): from 12 s (6×6×6 k-mesh) to 23 s (4×4×4 k-mesh, spin-polarised) on 4 vCPUs (Intel Xeon), summing to 53 s.", "r²SCAN+rVV10 relaxation, 3 runs (8 atoms): from 9 s (32 k-points, 2 steps) to 23 s (32 k-points, 11 steps) on 4 vCPUs (Intel Xeon), summing to 51 s.", "r²SCAN+rVV10 single point with band energies, 2 runs (8 atoms, 4×4×4 k-mesh): 11 s (bands at 3 k-points) and 20 s (bands at 54 k-points) on 4 vCPUs (Intel Xeon).", "Together these used 9.9 vCPU-minutes."]}}